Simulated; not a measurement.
{"formula": "LaAlF6", "space_group": "Fm-3m", "property": "band gap", "method": {"name": "HSE06, without phonons or spin–orbit coupling, but for the values that name the coupling", "program": "dft"}, "structure": {"cell": {"a": 8.28}, "sites": [["La", "4a", 0, 0, 0], ["Al", "4b", 0.5, 0.5, 0.5], ["F", "24e", 0.2817, 0, 0]], "relaxed_in": "r²SCAN", "starting_structure": "a calculated one from the Alexandria database"}, "values": {"band_gap_eV": 9.27, "gap_type": "direct", "valence_top_at": "Γ", "conduction_bottom_at": "Γ", "least_direct_gap_eV": 9.27, "band_gap_with_spin_orbit_eV": 9.23}, "ground_state": {"method": "r²SCAN", "program": "dft", "energy_above_hull_meV_per_atom": 88, "band_gap_eV": 7.24, "magnetic_order": "none"}, "notes_on_the_results": {"notes": ["The gap with spin–orbit coupling is HSE06's, less the 0.04 eV that the coupling takes from the gap in r²SCAN on this structure."], "on_the_method": {"known_error": "In our tests on 19 halides to which it gave over 6 eV, HSE06 was 2 eV narrower than the measured gap on average."}}, "run_times": {"this_property": ["HSE06 single point (8 atoms, 4×4×4 k-mesh): 7 s on 16 vCPUs (AMD EPYC).", "r²SCAN+SOC single point with band energies (8 atoms, 4×4×4 k-mesh, with a search for the band edges over many further k-points): 5 s on 16 vCPUs (AMD EPYC).", "Together these used 3.2 vCPU-minutes.", "Of these, the runs added for a study of the band edges with spin–orbit coupling (methods run: r²SCAN+SOC) used 80 vCPU-seconds.", "A calculation may also rest on runs that weren't added for it."]}}